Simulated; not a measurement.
{"formula": "CaAu2Si", "space_group": "Cmcm", "property": "optical response and colour of a metal", "method": {"name": "r²SCAN", "program": "dft", "known_error": "In our tests on 21 metals, its reflectance near 633 nm missed the measured one by 4 percentage points in the median, but by 19 to 28 in copper, TiN and AuAl₂, and in an earlier test by 38 in VN."}, "notes": ["The spectrum is that of independent particles, without local fields or spin–orbit coupling. The free electrons' damping isn't calculated, but taken as 0.1 eV. The transitions between bands are smeared by 0.1 eV, and their lifetimes, which would smooth peaks and dips, are left out.", "A reflectance is a flat surface's at normal incidence, and the colour is that of its mirror reflection in daylight. They and ε are means over polarisations. The film is free-standing and has that mean ε, and the sunlight is AM1.5G. The sphere is far smaller than the wavelength, and a value for a range is a mean over photon energy. The dip is the lowest clear local minimum from 390 to 750 nm, and its place is only rough.", "r²SCAN puts the filled d bands of Au too high, so any transitions from them begin too low, in a true metal by some tenths of an eV.", "The lowest plasmon is taken as the first energy at which ε₁ rises through zero with an ε₂ under 2, or under 5 if that zero is sharp. The strongest peak of energy loss can lie far higher. Over 8 eV ε₁ often grazes zero, so the plasmon can be many eV wide, and another zero could have counted. Its energy hasn't been tested against measurement."], "caution": "The crystal's structure or ground state is in some doubt; see the notes after the results.", "values": {"unscreened_plasma_energy_of_free_electrons_eV": 3.84, "least_unscreened_plasma_energy_over_polarisations_eV": 3.61, "polarisation_of_plasmon_and_onset": "along a", "lowest_plasmon_eV": 12.7, "interband_onset_eV": null, "reflectance_percent": {"450 nm": 49, "550 nm": 43, "633 nm": 41, "650 nm": 42}, "permittivity_at_633_nm": {"ε1": 3.0, "ε2": 13}, "dip_in_reflectance": {"wavelength_nm": 620, "reflectance_percent": 41}, "interband_ε2": {"0.5 eV": 37, "0.75 eV": 35, "1 eV": 36, "1.25 eV": 25, "1.5 eV": 16, "2 eV": 13, "3 eV": 17, "5 eV": 5.8}, "colour_CIELAB": {"L*": 72, "a*": 0, "b*": -6, "C*": 6}, "sunlight_absorbed_by_an_opaque_piece_percent": 46, "daylight_through_a_10_nm_film_percent": 31, "width_of_hyperbolic_range_eV": 0.0, "absorption_of_a_small_sphere_in_water_um2_per_um3": {"400 to 700 nm": 14, "700 to 1350 nm": 7.2}, "mean_interband_ε2_from_800_to_2500_nm": 31}, "structure": {"cell": {"a": 4.194, "b": 10.375, "c": 7.105}, "sites": [["Ca", "4c", 0, 0.0541, 0.25], ["Au", "8f", 0, 0.356, 0.051], ["Si", "4c", 0, 0.7681, 0.25]], "relaxed_in": "r²SCAN", "starting_structure": "a calculated one from the Alexandria database"}, "ground_state": {"method": "r²SCAN", "program": "dft", "energy_above_hull_meV_per_atom": 52, "magnetic_order": "none"}, "notes_on_the_results": {"notes": ["The free electrons' plasma energy is 3.84 eV (4.1 along a, 3.6 along b and 3.8 along c). The plasmon is given for light polarised along a, where the crystal conducts best. That polarisation's ε₁ first rises through zero at 0.72 eV, but with an ε₂ of 24 that is too damped to count as a plasmon. The lowest zero that is sharp, or has little loss, is the plasmon at 12.70 eV.", "Up to 8 eV, the mean ε₂ of the transitions between bands has local peaks of 38 at 0.6 eV and 17 at 3.1 eV. For light polarised along a, the ε₂ of the transitions between bands is already over 1 at 0.3 eV, the lowest energy that is looked at, so no onset is given. A clear window, in which it stays under 1 just above the plasmon, is looked for only where the plasmon lies under 5 eV.", "At 633 nm, by axis, ε is 3.6 + 7.0i along a, 1.4 + 18i along b and 4.0 + 14i along c. Depending on the polarisation, it reflects 30% along a, 50% along b and 44% along c, a contrast of 21 points by the unrounded values.", "Between 0.5 and 5 eV, a small sphere of it in water absorbs with its most prominent peak at 1.79 eV, where its cross-section for each volume is 14 μm² per μm³ and ε is −0.72 + 8.4i for the polarisation that absorbs most. By 5 eV that cross-section has risen further, to 82. The sphere's plasmon needs ε₁ near −3.5 and a small ε₂.", "From 5.52 eV to 7.41 eV, ε₁ is negative for one polarisation and positive for another, and that is the widest of several such stretches. But to count as hyperbolic it has to be larger in size than ε₂ in both, and no such range is 0.05 eV wide. Within that stretch it comes nearest at 5.92 eV, where ε is −1.8 + 6.0i along a, 0.79 + 4.4i along b and −0.72 + 5.4i along c.", "The remaining notes are on the crystal's structure and ground state.", "Another structure of this formula, one from Alexandria in space group Cmcm too but with its atoms arranged differently, lies 13 meV per atom below the crystal."]}, "run_times": {"this_property": ["r²SCAN single point with independent-particle optics (8 atoms, 432 k-points, 216-point k-mesh for the optics, 109 bands, k·p interpolation between the k-points): 59 s on 4 vCPUs (Intel Xeon)."]}}